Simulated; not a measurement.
{"formula": "SrP8N14", "space_group": "Cmcm", "property": "Raman spectrum", "method": {"name": "harmonic modes at Γ, from force constants, Born charges and Raman tensors by perturbation theory in r²SCAN, with Placzek's formula for a powder's areas at 532 nm and 300 K, off resonance", "program": "The DFT code, with our own scripts for the modes, their symmetries and their areas", "known_error": "In our tests on 40 insulators, half of 110 measured Raman lines were met within 1.4%, and nine in ten within 7%; the line of largest area was the one that is measured strongest in 8 of 10 crystals (whose spectra we took from memory), and no efficiency was set against a measured one."}, "notes": ["Strongest means of largest area. Widths aren't calculated, and a narrow line may stand taller.", "Only a few kinds of bond are examined in naming a mode's motion, so it may also stretch others.", "The remaining notes are on the crystal's structure and ground state.", "The gap in r²SCAN is typically 20 to 30% too narrow, by our tests."], "caution": "Some of these results are doubtful; see the notes after them.", "values": {"lines_allowed_by_symmetry": 66, "strongest_line_cm-1": 266, "strongest_line_percent_of_area": 15, "strongest_line_efficiency_1e-9_per_cm_per_sr": 58, "total_efficiency_1e-9_per_cm_per_sr": 380, "lines": [{"frequency_cm-1": 45, "symmetry": "Ag", "area_percent_of_strongest": null, "kinetic_energy_and_motion": "P 56%, N 44%"}, {"frequency_cm-1": 46, "symmetry": "B1g", "area_percent_of_strongest": null, "kinetic_energy_and_motion": "P 56%, N 44%"}, {"frequency_cm-1": 85, "symmetry": "B3g", "area_percent_of_strongest": 1, "kinetic_energy_and_motion": "P 57%, N 43%"}, {"frequency_cm-1": 101, "symmetry": "B2g", "area_percent_of_strongest": 70, "kinetic_energy_and_motion": "P 56%, N 44%"}, {"frequency_cm-1": 105, "symmetry": "B3g", "area_percent_of_strongest": 55, "kinetic_energy_and_motion": "P 55%, N 45%"}, {"frequency_cm-1": 137, "symmetry": "Ag", "area_percent_of_strongest": 28, "kinetic_energy_and_motion": "N 84%, P 16%"}, {"frequency_cm-1": 180, "symmetry": "B1g", "area_percent_of_strongest": 1, "kinetic_energy_and_motion": "P 53%, N 47%"}, {"frequency_cm-1": 214, "symmetry": "Ag", "area_percent_of_strongest": 14, "kinetic_energy_and_motion": "P 52%, N 48%"}, {"frequency_cm-1": 228, "symmetry": "B2g", "area_percent_of_strongest": 3, "kinetic_energy_and_motion": "P 58%, N 42%"}, {"frequency_cm-1": 230, "symmetry": "B3g", "area_percent_of_strongest": 6, "kinetic_energy_and_motion": "P 53%, N 47%"}, {"frequency_cm-1": 257, "symmetry": "Ag", "area_percent_of_strongest": 23, "kinetic_energy_and_motion": "N 64%, P 36%"}, {"frequency_cm-1": 266, "symmetry": "Ag", "area_percent_of_strongest": 100, "kinetic_energy_and_motion": "N 85%"}, {"frequency_cm-1": 293, "symmetry": "B3g", "area_percent_of_strongest": 1, "kinetic_energy_and_motion": "N 95%"}, {"frequency_cm-1": 307, "symmetry": "Ag", "area_percent_of_strongest": 5, "kinetic_energy_and_motion": "N 96%"}, {"frequency_cm-1": 336, "symmetry": "B3g", "area_percent_of_strongest": 2, "kinetic_energy_and_motion": "N 83%, P 17%"}, {"frequency_cm-1": 342, "symmetry": "B2g", "area_percent_of_strongest": 5, "kinetic_energy_and_motion": "P 65%, N 35%"}, {"frequency_cm-1": 356, "symmetry": "Ag", "area_percent_of_strongest": 57, "kinetic_energy_and_motion": "N 94%"}, {"frequency_cm-1": 357, "symmetry": "B1g", "area_percent_of_strongest": "<1", "kinetic_energy_and_motion": "N 83%, P 17%"}, {"frequency_cm-1": 362, "symmetry": "B3g", "area_percent_of_strongest": "<1", "kinetic_energy_and_motion": "N 80%, P 20%"}, {"frequency_cm-1": 402, "symmetry": "B1g", "area_percent_of_strongest": 4, "kinetic_energy_and_motion": "P 64%, N 36%"}, {"frequency_cm-1": 413, "symmetry": "B2g", "area_percent_of_strongest": "<1", "kinetic_energy_and_motion": "P 86%"}, {"frequency_cm-1": 424, "symmetry": "B1g", "area_percent_of_strongest": 2, "kinetic_energy_and_motion": "N 79%, P 21%"}, {"frequency_cm-1": 435, "symmetry": "B3g", "area_percent_of_strongest": "<1", "kinetic_energy_and_motion": "N 77%, P 23%"}, {"frequency_cm-1": 445, "symmetry": "Ag", "area_percent_of_strongest": 28, "kinetic_energy_and_motion": "N 80%, P 20%"}, {"frequency_cm-1": 453, "symmetry": "B2g", "area_percent_of_strongest": "<1", "kinetic_energy_and_motion": "N 63%, P 37%"}, {"frequency_cm-1": 495, "symmetry": "B1g", "area_percent_of_strongest": "<1", "kinetic_energy_and_motion": "N 78%, P 22%"}, {"frequency_cm-1": 497, "symmetry": "B2g", "area_percent_of_strongest": 4, "kinetic_energy_and_motion": "N 68%, P 32%"}, {"frequency_cm-1": 497, "symmetry": "B1g", "area_percent_of_strongest": "<1", "kinetic_energy_and_motion": "N 61%, P 39%"}, {"frequency_cm-1": 500, "symmetry": "B3g", "area_percent_of_strongest": 3, "kinetic_energy_and_motion": "N 75%, P 25%"}, {"frequency_cm-1": 503, "symmetry": "Ag", "area_percent_of_strongest": 32, "kinetic_energy_and_motion": "N 75%, P 25%"}, {"frequency_cm-1": 541, "symmetry": "B3g", "area_percent_of_strongest": "<1", "kinetic_energy_and_motion": "N 55%, P 45%"}, {"frequency_cm-1": 563, "symmetry": "Ag", "area_percent_of_strongest": 20, "kinetic_energy_and_motion": "N 74%, P 26%"}, {"frequency_cm-1": 566, "symmetry": "B3g", "area_percent_of_strongest": "<1", "kinetic_energy_and_motion": "N 68%, P 32%"}, {"frequency_cm-1": 576, "symmetry": "Ag", "area_percent_of_strongest": 40, "kinetic_energy_and_motion": "N 83%, P 17%"}, {"frequency_cm-1": 584, "symmetry": "B2g", "area_percent_of_strongest": "<1", "kinetic_energy_and_motion": "N 63%, P 37%"}, {"frequency_cm-1": 584, "symmetry": "B1g", "area_percent_of_strongest": "<1", "kinetic_energy_and_motion": "N 64%, P 36%"}, {"frequency_cm-1": 665, "symmetry": "Ag", "area_percent_of_strongest": 8, "kinetic_energy_and_motion": "N 54%, P 46%"}, {"frequency_cm-1": 674, "symmetry": "B1g", "area_percent_of_strongest": 1, "kinetic_energy_and_motion": "P 87%"}, {"frequency_cm-1": 674, "symmetry": "B2g", "area_percent_of_strongest": "<1", "kinetic_energy_and_motion": "P 93%"}, {"frequency_cm-1": 768, "symmetry": "B1g", "area_percent_of_strongest": "<1", "kinetic_energy_and_motion": "P 71%, N 29%"}, {"frequency_cm-1": 776, "symmetry": "B3g", "area_percent_of_strongest": "<1", "kinetic_energy_and_motion": "P 54%, N 46%"}, {"frequency_cm-1": 802, "symmetry": "Ag", "area_percent_of_strongest": 48, "kinetic_energy_and_motion": "P 75%, N 25%; stretches P–N"}, {"frequency_cm-1": 815, "symmetry": "B3g", "area_percent_of_strongest": "<1", "kinetic_energy_and_motion": "P 64%, N 36%; stretches P–N"}, {"frequency_cm-1": 836, "symmetry": "Ag", "area_percent_of_strongest": 63, "kinetic_energy_and_motion": "P 56%, N 44%"}, {"frequency_cm-1": 837, "symmetry": "B3g", "area_percent_of_strongest": 4, "kinetic_energy_and_motion": "P 57%, N 43%; stretches P–N"}, {"frequency_cm-1": 841, "symmetry": "B2g", "area_percent_of_strongest": 4, "kinetic_energy_and_motion": "P 66%, N 34%; stretches P–N"}, {"frequency_cm-1": 845, "symmetry": "B1g", "area_percent_of_strongest": "<1", "kinetic_energy_and_motion": "N 59%, P 41%; stretches P–N"}, {"frequency_cm-1": 847, "symmetry": "B2g", "area_percent_of_strongest": "<1", "kinetic_energy_and_motion": "N 91%; stretches P–N"}, {"frequency_cm-1": 853, "symmetry": "B1g", "area_percent_of_strongest": "<1", "kinetic_energy_and_motion": "N 61%, P 39%; stretches P–N"}, {"frequency_cm-1": 878, "symmetry": "Ag", "area_percent_of_strongest": 1, "kinetic_energy_and_motion": "N 67%, P 33%; stretches P–N"}, {"frequency_cm-1": 885, "symmetry": "B3g", "area_percent_of_strongest": 3, "kinetic_energy_and_motion": "N 74%, P 26%; stretches P–N"}, {"frequency_cm-1": 893, "symmetry": "Ag", "area_percent_of_strongest": 3, "kinetic_energy_and_motion": "P 52%, N 48%; stretches P–N"}, {"frequency_cm-1": 957, "symmetry": "B2g", "area_percent_of_strongest": "<1", "kinetic_energy_and_motion": "N 86%; stretches P–N"}, {"frequency_cm-1": 959, "symmetry": "B1g", "area_percent_of_strongest": "<1", "kinetic_energy_and_motion": "N 86%; stretches P–N"}, {"frequency_cm-1": 1014, "symmetry": "B3g", "area_percent_of_strongest": "<1", "kinetic_energy_and_motion": "N 78%, P 22%; stretches P–N"}, {"frequency_cm-1": 1070, "symmetry": "Ag", "area_percent_of_strongest": 8, "kinetic_energy_and_motion": "N 56%, P 44%; stretches P–N"}, {"frequency_cm-1": 1085, "symmetry": "Ag", "area_percent_of_strongest": "<1", "kinetic_energy_and_motion": "N 79%, P 21%; stretches P–N"}, {"frequency_cm-1": 1085, "symmetry": "B3g", "area_percent_of_strongest": "<1", "kinetic_energy_and_motion": "N 79%, P 21%; stretches P–N"}, {"frequency_cm-1": 1104, "symmetry": "B1g", "area_percent_of_strongest": "<1", "kinetic_energy_and_motion": "N 83%, P 17%; stretches P–N"}, {"frequency_cm-1": 1104, "symmetry": "B2g", "area_percent_of_strongest": "<1", "kinetic_energy_and_motion": "N 83%, P 17%; stretches P–N"}, {"frequency_cm-1": 1203, "symmetry": "B1g", "area_percent_of_strongest": "<1", "kinetic_energy_and_motion": "N 94%; stretches P–N"}, {"frequency_cm-1": 1203, "symmetry": "B2g", "area_percent_of_strongest": "<1", "kinetic_energy_and_motion": "N 94%; stretches P–N"}, {"frequency_cm-1": 1234, "symmetry": "B2g", "area_percent_of_strongest": "<1", "kinetic_energy_and_motion": "N 87%; stretches P–N"}, {"frequency_cm-1": 1266, "symmetry": "B1g", "area_percent_of_strongest": "<1", "kinetic_energy_and_motion": "N 82%, P 18%; stretches P–N"}, {"frequency_cm-1": 1359, "symmetry": "B2g", "area_percent_of_strongest": "<1", "kinetic_energy_and_motion": "N 87%; stretches P–N"}, {"frequency_cm-1": 1579, "symmetry": "B3g", "area_percent_of_strongest": "<1", "kinetic_energy_and_motion": "N 77%, P 23%; stretches P–N"}], "optical_modes_by_where_symmetry_allows_them": {"Raman": "18Ag + 16B1g + 15B2g + 17B3g", "infrared": "18B1u + 19B2u + 16B3u", "neither Raman nor infrared": "16Au"}, "mean_electronic_permittivity": 3.89}, "structure": {"cell": {"a": 8.62, "b": 5.121, "c": 24.476}, "sites": [["Sr", "4a", 0, 0, 0], ["P", "16h", 0.1658, 0.2185, 0.1889], ["P", "16h", 0.1728, 0.4739, 0.5895], ["N", "8f", 0, 0.1247, 0.1706], ["N", "8f", 0, 0.3811, 0.5759], ["N", "8g", 0.2072, 0.2499, 0.25], ["N", "16h", 0.207, 0.2387, 0.0658], ["N", "16h", 0.2069, 0.4928, 0.6587]], "relaxed_in": "r²SCAN", "starting_structure": "a calculated one from the Open Quantum Materials Database"}, "ground_state": {"method": "r²SCAN", "program": "dft", "energy_above_hull_meV_per_atom": 0, "magnetic_order": "none"}, "notes_on_the_results": {"notes": ["Its lines under 50 cm⁻¹ aren't counted among the strongest, in the shares or in the efficiencies. They lie close to the laser's own line, and their areas go nearly as the inverse square of an unsure frequency. As calculated, and in percent of the strongest line above 50 cm⁻¹, those areas are 1 at 45 and 1 at 46 cm⁻¹.", "The line at 101 cm⁻¹ is 70% as strong as the strongest, so the calculation's error could make them change places.", "In the vibration at 266 cm⁻¹, with the largest move of an atom taken as 0.1 Å, the first-order changes of length include 0.00 to +0.02 Å for P–N (1.55 to 1.72 Å long, and changing most at 1.71) and −0.04 to 0.00 Å for Sr–N (2.69 to 2.70 Å long).", "For the three strongest lines above 50 cm⁻¹, the sites with at least 15% of the kinetic energy are: N3 (32%) and N1 (28%) in the Ag line at 266 cm⁻¹; P2 (43%) and N4 (21%) in the B2g line at 101 cm⁻¹; P2 (43%) and N4 (37%) in the Ag line at 836 cm⁻¹. An element's sites are numbered in the structure's order.", "A separate calculation of its harmonic spectrum, by frozen waves, found no imaginary mode at its own wavevectors."]}, "run_times": {"this_property": ["r²SCAN DFPT Γ-point phonons, permittivity and Born charges with their ground state (46 atoms, 21 k-points, further k-points of its own for the field's response): 3.3 min on 16 vCPUs (Intel Xeon).", "r²SCAN DFPT Raman tensors and χ⁽²⁾ with their ground state (46 atoms, 9 k-points, 25-point k-mesh for the density and further k-points of its own for the field's response): 4.6 min on 16 vCPUs (Intel Xeon).", "Together these used 2.1 vCPU-hours."]}}